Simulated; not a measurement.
{"formula": "Cs2PtCl4F2", "space_group": "I4/mmm", "property": "band gap", "method": {"name": "HSE06, without phonons or spin–orbit coupling, but for the values that name the coupling", "program": "dft", "known_error": "We have no test on such crystals, and in our tests on nine compounds of Pd, Pt or Ir without moments, none an oxide, fluoride or chloride, HSE06 missed the measured gap by 0.3 eV on average, either way."}, "notes": ["If this gap lies between the filled and the empty d levels of Pt, excitations within that shell can absorb light far below it.", "The change that spin–orbit coupling makes to the gap is from HSE06 made self-consistent with it.", "Coordinates of k are in the reciprocal axes of the conventional cell."], "values": {"band_gap_eV": 3.2, "gap_type": "direct", "valence_top_at": "zone-boundary point k = (0.5, 0.5, 0)", "conduction_bottom_at": "zone-boundary point k = (0.5, 0.5, 0)", "least_direct_gap_eV": 3.2, "band_gap_with_spin_orbit_eV": 3.13, "least_direct_gap_with_spin_orbit_eV": 3.13}, "structure": {"cell": {"a": 6.783, "c": 10.389}, "sites": [["Cs", "4d", 0, 0.5, 0.25], ["Pt", "2a", 0, 0, 0], ["Cl", "8h", 0.2419, 0.2419, 0], ["F", "4e", 0, 0, 0.1893]], "relaxed_in": "r²SCAN+rVV10", "starting_structure": "a calculated one, made by putting other elements into a structure from the Materials Project or the Crystallography Open Database and relaxing it with the learned potential PET-OMat"}, "ground_state": {"method": "r²SCAN+rVV10", "program": "dft", "energy_above_hull_meV_per_atom": 36, "band_gap_eV": 2.07, "band_gap_with_spin_orbit_eV": 1.95, "magnetic_order": "none"}, "run_times": {"this_property": ["HSE06 single point with band energies (9 atoms, 75 k-points, bands at 4 k-points): 21 s on 16 vCPUs (Intel Xeon).", "HSE06 single point (9 atoms, 16 k-points): 7 s on 16 vCPUs (Intel Xeon).", "HSE06+SOC single point (9 atoms, 16 k-points): 34 s on 16 vCPUs (Intel Xeon).", "Together these used 17 vCPU-minutes."]}}